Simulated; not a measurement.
{"formula": "LiTlHg2Br6", "space_group": "C2/c", "property": "electric field gradients and quadrupole couplings", "method": {"name": "r²SCAN+rVV10", "program": "dft", "known_error": "These runs use's own PAW data, which differ from the ground state's."}, "notes": ["The gradients are for atoms at rest. Vzz is the tensor's principal value of largest size. A coupling is the size of eQVzz/h, for the isotope's tabulated quadrupole moment Q (Stone, IAEA, INDC(NDS)-0833, 2021). A site's number counts its element's sites in the structure's order.", "Spin–orbit coupling is left out, which can move the gradients at and beside Tl and Hg. In our tests it moved some heavy elements' by next to nothing, and Bi's in Bi₂Se₃ by over half.", "We haven't compared a gradient at Tl and Hg with measurement, so the known error doesn't cover it.", "The remaining notes are on the crystal's structure and ground state.", "Without spin–orbit coupling, the gap in r²SCAN+rVV10 of a halide of Tl or Pb is typically about 10% too narrow."], "caution": "The crystal's structure or ground state is in some doubt; see the notes after the results.", "structure": {"cell": {"a": 14.362, "b": 12.358, "c": 7.967, "beta": 110.58}, "sites": [["Li", "4e", 0, 0.1831, 0.25], ["Tl", "4e", 0, 0.839, 0.25], ["Hg", "8f", 0.1919, 0.4315, 0.6898], ["Br", "8f", 0.1144, 0.0552, 0.1486], ["Br", "8f", 0.1315, 0.2479, 0.5263], ["Br", "8f", 0.1249, 0.4031, 0.9712]], "relaxed_in": "r²SCAN+rVV10", "starting_structure": "a calculated one from the Alexandria database"}, "values": {"sites": {"Li": {"Vzz_1e21_V_per_m2": -0.061, "asymmetry": 0.32, "isotope": "7Li", "quadrupole_coupling_size_MHz": 0.059, "highest_NQR_line_MHz": 0.03}, "Tl": {"Vzz_1e21_V_per_m2": -11.0, "asymmetry": 0.31}, "Hg": {"Vzz_1e21_V_per_m2": 13.3, "asymmetry": 0.35, "Vzz_axis": "at 66° to its shortest bond (to Br)", "isotope": "201Hg", "quadrupole_coupling_size_MHz": 125, "highest_NQR_line_MHz": 63.7}, "Br1": {"Vzz_1e21_V_per_m2": 29.5, "asymmetry": 0.1, "isotope": "79Br", "quadrupole_coupling_size_MHz": 220, "highest_NQR_line_MHz": 110}, "Br2": {"Vzz_1e21_V_per_m2": 31.4, "asymmetry": 0.12, "isotope": "79Br", "quadrupole_coupling_size_MHz": 235, "highest_NQR_line_MHz": 118}, "Br3": {"Vzz_1e21_V_per_m2": -30.9, "asymmetry": 0.7, "isotope": "79Br", "quadrupole_coupling_size_MHz": 231, "highest_NQR_line_MHz": 124}}}, "ground_state": {"method": "r²SCAN+rVV10", "program": "dft", "energy_above_hull_meV_per_atom": 79, "magnetic_order": "none"}, "notes_on_the_results": {"notes": ["The remaining notes are on the crystal's structure and ground state.", "The crystal's relaxation moved far from the starting structure."]}, "run_times": {"this_property": ["r²SCAN+rVV10 single point with electric field gradients (20 atoms, 60 k-points): 19 s on 4 vCPUs (Intel Xeon)."]}}